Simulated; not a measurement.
{"formula": "Cs3TcN3", "space_group": "C2/m", "property": "relaxed structure and formation energy", "method": {"name": "r²SCAN+rVV10", "program": "dft"}, "notes": ["A learned potential took the relaxation's first steps, and DFT finished it. No distortion of lower symmetry was looked for, except any that an order of spins or orbitals brings, so the crystal may be unstable against one.", "The hull is built from a list of measured and predicted phases of these elements, in the same method. Most of those were relaxed by a learned potential and then loosely by DFT, which in a few left the potential's cell as it was.", "In our tests the cohesive energies of 22 transition metals missed by 0.4 eV per atom on average, and a compound carries its elements' errors in proportion.", "The density takes Tc's mass number as 98.", "A label such as Cs1 counts that element's sites, in the structure's order.", "The formation energy is relative to bcc Cs, hcp Tc and N₂ molecules.", "Our list of phases has no other structure of this formula, so none was compared.", "Technetium has no stable isotope, so this crystal is radioactive."], "caution": "Some of these results are doubtful; see the notes after them.", "structure": {"cell": {"a": 8.061, "b": 12.438, "c": 7.009, "beta": 104.36}, "sites": [["Cs", "4g", 0, 0.1764, 0], ["Cs", "4h", 0, 0.2701, 0.5], ["Cs", "4i", 0.3761, 0, 0.1673], ["Tc", "4i", 0.1551, 0, 0.6321], ["N", "4i", 0.0798, 0, 0.3383], ["N", "8j", 0.2348, 0.3829, 0.2612]], "relaxed_in": "r²SCAN+rVV10", "before_relaxation": {"source": "a guess, made by putting other elements into another crystal's structure, and relaxing or resizing it with learned potentials", "space_group": "C2/m", "cell": {"a": 8.055, "b": 12.739, "c": 7.11, "beta": 104.45}, "sites": [["Cs", "4g", 0, 0.1785, 0], ["Cs", "4h", 0, 0.2704, 0.5], ["Cs", "4i", 0.3746, 0, 0.1625], ["Tc", "4i", 0.1527, 0, 0.6331], ["N", "4i", 0.0846, 0, 0.3449], ["N", "8j", 0.2401, 0.3837, 0.262]]}}, "values": {"formation_energy_eV_per_atom": -0.412, "energy_above_hull_meV_per_atom": 0, "cohesive_energy_eV_per_atom": 3.75, "band_gap_eV": 1.04, "gap_is_direct": false, "least_direct_gap_eV": 1.29, "density_g_per_cm3": 5.25, "volume_Å3_per_atom": 24.32, "magnetic_order": "none", "dimensions_of_bonding": 3, "is_polar": false, "nearest_neighbours_Å": {"Tc–N": 1.77, "Cs–N": 2.93}, "neighbours": {"Cs1": "6 N (2 at 3.18, 2 at 3.23 and 2 at 3.44 Å)", "Cs2": "6 N (2 at 3.04, 2 at 3.15 and 2 at 3.65 Å), 2 Tc at 3.62 Å and 4 Cs (2 at 3.67 and 2 at 3.69 Å) [2 more N at 4.36 Å]", "Cs3": "5 N (1 at 2.93, 2 at 3.16 and 2 at 3.26 Å)", "Tc": "4 N (2 at 1.77, 1 at 1.96 and 1 at 2.00 Å) and 1 Tc at 2.72 Å [TcN₄ tetrahedron, uneven bonds, angles 93 to 115°]", "N1": "2 Tc at 1.96 and 2.00 Å (87° apart) and 5 Cs (1 at 2.93, 2 at 3.18 and 2 at 3.65 Å)", "N2": "1 Tc at 1.77 Å and 6 Cs at 3.04 to 3.44 Å"}, "shortest_distances_of_other_pairs_Å": {"Cs–Cs": 3.44}, "lowest_mixture_of_other_formulas": [{"formula": "Cs5Tc2N6", "space_group": "C2/c", "share_of_atoms": 0.929, "formation_energy_eV_per_atom": -0.39, "structure_is_by_analogy": true}, {"formula": "Cs", "share_of_atoms": 0.071}], "energy_above_that_mixture_meV_per_atom": -50}, "notes_on_the_results": {"notes": ["Through its 4 N, Tc shares an edge with 1 Tc. That count leaves out Cs.", "The relaxed crystal is itself among the listed phases, one built by analogy with a form of Na₃TcN₃.", "No moments survive from a start with parallel spins.", "The band gap is indirect, from the zone-boundary point k = (0, 0, 0.5) to the zone-boundary point k = (0, 1, 0). The least direct gap lies at the zone-boundary point k = (0, 1, 0). Here k is in the reciprocal axes of the conventional cell.", "At its size, the gap in r²SCAN+rVV10 is typically 20 to 40% too narrow, by our tests, and can be under half the real one."], "on_the_method": {"known_error": "On compounds with a large volume per atom in our tests, it missed measured formation enthalpies by 0.06 eV per atom and volumes by 1.7% on average. Its competing phases and elements may have used any of our builds. Put on one zero, their energies agreed within 0.13 meV per atom in nine of ten, but about one magnetic run in fifty ended in another state."}}, "run_times": {"relaxation_and_ground_state": ["The learned potential PET-MAD, first guess at the structure, which DFT may not use (14 atoms): 11 s on 4 vCPUs (AMD EPYC).", "r²SCAN+rVV10 single point (14 atoms, 24 k-points, spin-polarised): 22 s on 4 vCPUs (Intel Xeon).", "r²SCAN+rVV10 single point (14 atoms, 128 k-points): 6 s on 16 vCPUs (AMD EPYC).", "r²SCAN+rVV10 relaxation (14 atoms, 60 k-points, 6 steps): 8 s on 16 vCPUs (AMD EPYC).", "r²SCAN+rVV10 single point with band energies, 2 runs (14 atoms, 30 k-points): 15 s (bands at 28 k-points) and 22 s (bands at 76 k-points) on 16 vCPUs (Intel Xeon).", "Together these used 16 vCPU-minutes."]}}